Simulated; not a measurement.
{"formula": "Dy2Tl", "space_group": "Pmmn", "property": "electric field gradients and quadrupole couplings", "method": {"name": "r²SCAN", "program": "our DFT code", "known_error": "In our tests on 74 crystals, none a known magnet or with a U, 83 quadrupole couplings lay typically 10% from the measured ones, but small ones can be far off, and in four salts with nearly degenerate d orbitals Fe's Mössbauer splittings were mostly 1.6 to 3 times too large."}, "notes": ["The gradients are for atoms at rest. Vzz is the tensor's principal value of largest size. A site's number counts its element's sites in the structure's order.", "Spin–orbit coupling is left out, which can move the gradients at and beside Tl. In our tests it moved some heavy elements' by next to nothing, and Bi's in Bi₂Se₃ by over half.", "We haven't compared a gradient at Tl1 and Tl2 with measurement, so the known error doesn't cover it.", "The gradients are those of the magnetic state, whose order, uneven filling of the orbitals or slight distortion can give a site a gradient or an asymmetry that the structure's symmetry forbids. Where it makes a site's atoms differ, the largest is given.", "In our tests on five metals of lanthanides with 4f in the core, each relaxed in both codes, our DFT code's and VASP's gradients at atoms other than the lanthanide and Pt differed by up to a quarter, and small ones and their asymmetries by more.", "The remaining notes are on the crystal's structure and ground state.", "Dy is calculated as trivalent, with its 4f electrons held in the core, so their moment and levels are left out. Its PAW file is pslibrary's, regenerated with an added f projector that was set by agreement with VASP.", "The ground state's values with spin–orbit coupling are our DFT code's without it, plus the changes that VASP finds in r²SCAN, since our DFT code can't add it with our PAW files that hold 4f electrons in the core."], "caution": "The crystal's structure or ground state is in some doubt; see the notes after the results.", "values": {"sites": {"Dy1": {"Vzz_1e21_V_per_m2": null}, "Dy2": {"Vzz_1e21_V_per_m2": null}, "Dy3": {"Vzz_1e21_V_per_m2": null}, "Tl1": {"Vzz_1e21_V_per_m2": 4.38, "asymmetry": 0.79, "Vzz_axis": "along b (towards a neighbouring Dy)"}, "Tl2": {"Vzz_1e21_V_per_m2": -4.92, "asymmetry": 0.09, "Vzz_axis": "along c (towards a neighbouring Dy)"}}}, "structure": {"origin_choice": 2, "cell": {"a": 5.39, "b": 6.694, "c": 9.235}, "sites": [["Dy", "2a", 0.25, 0.25, 0.078], ["Dy", "2b", 0.25, 0.75, 0.408], ["Dy", "4e", 0.25, 0.5126, 0.7421], ["Tl", "2a", 0.25, 0.25, 0.4163], ["Tl", "2b", 0.25, 0.75, 0.0782]], "relaxed_in": "r²SCAN", "starting_structure": "a measured one from the Crystallography Open Database"}, "ground_state": {"method": "r²SCAN", "program": "our DFT code", "energy_above_hull_meV_per_atom": 15, "magnetic_order_without_4f_moments": "ferromagnetic", "kind_of_order_is_decided_in_this_method": false}, "notes_on_the_results": {"notes": ["In 10²¹ V/m², Vzz comes out as −6.31 (asymmetry 0.74) at Dy1, −5.6 (asymmetry 0.23) at Dy2 and −1.09 (asymmetry 0.31) at Dy3. That isn't given as a value, since the 4f electrons are frozen as a round shell, which leaves out their own gradient.", "By Löwdin's projections, Tl1's p orbital along the axis of Vzz holds 0.88 electrons, and the two across it 0.90 each on average; Tl2's p orbital along the axis of Vzz holds 0.92 electrons, and the two across it 0.90 each on average. These counts move charge from anions to cations, so they compare only between sites with like neighbours, and to about 0.03 electron. In our tests an imbalance of under 0.2 electron followed the gradient poorly.", "The remaining notes are on the crystal's structure and ground state.", "The crystal's relaxation began in space group P6_3/mmc with 6 atoms in the primitive cell, and didn't keep that symmetry.", "The magnetic order is undecided, since the lowest states are too close to rank with confidence. DFT often gives a metal weak moments, outside its 4f shells, that the real one lacks, so this one's may not be real."]}, "run_times": {"this_property": ["Our DFT code, r²SCAN single point with electric field gradients, 2 runs (24 atoms, spin-polarised): 88 s (140 k-points) and 2.5 min (288 k-points) on 16 vCPUs (AMD EPYC).", "Our DFT code, r²SCAN single point (24 atoms, 288 k-points, spin-polarised): 5.3 min on 16 vCPUs (AMD EPYC).", "Together these used 2.5 vCPU-hours."]}}